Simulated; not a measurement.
{"formula": "Sc2Pt2Sn", "space_group": "P4/mbm", "property": "optical response and colour of a metal", "method": {"name": "r²SCAN", "program": "dft", "known_error": "In our tests on 21 metals, its reflectance near 633 nm missed the measured one by 4 percentage points in the median, but by 19 to 28 in copper, TiN and AuAl₂, and in an earlier test by 38 in VN."}, "notes": ["The spectrum is that of independent particles, without local fields or spin–orbit coupling. The free electrons' damping isn't calculated, but taken as 0.1 eV. The transitions between bands are smeared by 0.1 eV, and their lifetimes, which would smooth peaks and dips, are left out.", "A reflectance is a flat surface's at normal incidence, and the colour is that of its mirror reflection in daylight. They and ε are means over polarisations. The film is free-standing and has that mean ε, and the sunlight is AM1.5G. The sphere is far smaller than the wavelength, and a value for a range is a mean over photon energy.", "The lowest plasmon is taken as the first energy at which ε₁ rises through zero with an ε₂ under 2, or under 5 if that zero is sharp. The strongest peak of energy loss can lie far higher. Over 8 eV ε₁ often grazes zero, so the plasmon can be many eV wide, and another zero could have counted. Its energy hasn't been tested against measurement."], "structure": {"cell": {"a": 7.56, "c": 3.328}, "sites": [["Sc", "4g", 0.1655, 0.6655, 0], ["Pt", "4h", 0.3686, 0.8686, 0.5], ["Sn", "2b", 0, 0, 0.5]], "relaxed_in": "r²SCAN", "starting_structure": "a calculated one from the Alexandria database"}, "values": {"unscreened_plasma_energy_of_free_electrons_eV": 4.73, "least_unscreened_plasma_energy_over_polarisations_eV": 3.66, "polarisation_of_plasmon_and_onset": "along c", "lowest_plasmon_eV": 13.29, "interband_onset_eV": null, "reflectance_percent": {"450 nm": 50, "550 nm": 56, "633 nm": 59, "650 nm": 60}, "permittivity_at_633_nm": {"ε1": -2.4, "ε2": 18}, "interband_ε2": {"0.5 eV": 40, "0.75 eV": 39, "1 eV": 45, "1.25 eV": 40, "1.5 eV": 29, "2 eV": 18, "3 eV": 15, "5 eV": 9.7}, "plasmonic_quality_−ε1/ε2_at_633_nm": 0.13, "colour_CIELAB": {"L*": 80, "a*": 1, "b*": 6, "C*": 6}, "sunlight_absorbed_by_an_opaque_piece_percent": 38, "daylight_through_a_10_nm_film_percent": 25, "width_of_hyperbolic_range_eV": 0.0, "absorption_of_a_small_sphere_in_water_um2_per_um3": {"400 to 700 nm": 16, "700 to 1350 nm": 3.9}, "mean_interband_ε2_from_800_to_2500_nm": 39}, "ground_state": {"method": "r²SCAN", "program": "dft", "energy_above_hull_meV_per_atom": 35, "magnetic_order": "none"}, "notes_on_the_results": {"notes": ["The free electrons' plasma energy is 4.73 eV (3.7 across c and 6.3 along c). The plasmon is given for light polarised along c, where the crystal conducts best. With the transitions between bands, the lowest plasmon lies at 13.29 eV, where that polarisation's ε₁ rises through zero and ε₂, with the free electrons' part, is 1.1.", "Up to 8 eV, the mean ε₂ of the transitions between bands has a local peak of 46 at 1.1 eV. For light polarised along c, the ε₂ of the transitions between bands is already over 1 at 0.3 eV, the lowest energy that is looked at, so no onset is given. A clear window, in which it stays under 1 just above the plasmon, is looked for only where the plasmon lies under 5 eV.", "At 633 nm, by axis, ε is 2.7 + 21i across c and −13 + 12i along c. Depending on the polarisation, it reflects 53% across c and 71% along c, a contrast of 19 points by the unrounded values.", "The absorption of a small sphere of it in water has no strong, clear peak between 0.5 and 5 eV, but rises to 56 μm² per μm³ by 5 eV. The sphere's plasmon needs ε₁ near −3.5 and a small ε₂.", "From 0.55 eV to 1.27 eV, ε₁ is negative for one polarisation and positive for another, and that is the widest of several such stretches. But to count as hyperbolic it has to be larger in size than ε₂ in both, and no such range is 0.05 eV wide. Within that stretch it comes nearest at 0.82 eV, where ε is 18 + 41i across c and −42 + 48i along c."]}, "run_times": {"this_property": ["r²SCAN single point with independent-particle optics (10 atoms, 288 k-points, 144-point k-mesh for the optics, 171 bands, k·p interpolation between the k-points): 90 s on 4 vCPUs (AMD EPYC)."]}}